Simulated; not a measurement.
{"fragment": "O3", "formula": "O3", "covered_by": "O*, 8 in the cell, or 7.5 a nm²", "face": "Rh(211)", "about": "Part of a network of reactions for the thermal atomic layer deposition of Rh on itself. The slab was cut from the crystal at rev-vdW-DF2's lattice (a = 3.811 Å), and is 8.4 Å thick, with its lowest 50% of atoms held. It has (111) terraces three atoms wide, between (100) steps. In rev-vdW-DF2's tests of this slab with Cl, CO and an adatom, a finer k-mesh than the energies' moved an energy of adsorption by up to 0.02 eV (1.3%), a wider cell (where the site was the same) by 0.006 eV (0.4%), and more held layers by 0.03 eV (1.7%), where the percentages are of those energies' mean size. The clean slab has no moment in rev-vdW-DF2, but r²SCAN+rVV10 has a magnetic state that is 2 meV an atom lower, which isn't used.", "method": "Plane-wave PAW DFT in our DFT code. rev-vdW-DF2 made the structures and vibrations, from starts that learned potentials proposed, and r²SCAN+rVV10, optB88-vdW and RPBE are single points on those structures. optB88-vdW is close kin to rev-vdW-DF2, so their agreement shows little. RPBE has no dispersion, so it binds large fragments too weakly, to the slab and to each other. A star marks what is adsorbed. Energies are electronic, with no zero-point energy unless they say so. PET-MAD ran with D3 dispersion. The slab is Rh72, with its lowest 36 atoms held, in a cell of 1.07 nm² by 25 Å, with a dipole correction. Its k-mesh is 2×2 shifted for structures and 3×3 for energies, which are extrapolated from a Gaussian smearing of 0.2 eV. Each energy had a search for lower electronic states. rev-vdW-DF2's also tested for a magnet, and the other methods have spin only where it found one. In a bond or a structure the slab's atoms are marked (s) and the layer's (l), and z is from the slab's highest atom under the layer alone. Atoms count as bonded within 1.22 times the sum of their covalent radii plus 0.1 Å, and hollows of different stacking aren't told apart. Wavenumbers are with the slab held still, so by the reduced mass the stretch of a bond to one of its atoms is too low, by up to about half where that atom is much the lighter. The layer is held still too, so the stretch of a heavy atom's bond to one of its light atoms can be several times too low. The layer's copies are spectators, and whatever the equation names is added to them. Every structure has that same count, which stay whole on the slab but are arranged anew, and its energy is taken against the layer alone, as its own search arranged it, which needn't be the lowest way. What is added can squeeze the spectators into the rest of a small cell, which can cost more than on a wide face at this coverage. Only a metal atom that is added, bare or in a complex, may bond to spectators, and not if one of its ligands is their like. Any other bond to one counts as another species, and so as another step. Whether such a layer would form, or last at a process's temperature, isn't tested here.", "the_layer_alone_in_rev-vdW-DF2": {"copies_by_their_bonds": {"O to 3 Rh": 8}}, "known_errors": ["Against 9 binding energies of H, O and small molecules on Ru, Rh and Ir, derived from measurements, the mean absolute error was 0.33 eV (29% of the mean size) in rev-vdW-DF2, 0.49 (43%) in r²SCAN+rVV10, 0.33 (29%) in optB88-vdW and 0.29 (25%) in RPBE. In rev-vdW-DF2, all of them were too strong. RPBE's error is mostly that of NH₃ and two alkanes, which it binds too weakly or not at all. In rev-vdW-DF2, 7 differences between them of over 0.2 eV (0.61 on average) were 25% off, and 100% had the right sign. So rev-vdW-DF2 missed our pass mark (0.2 eV and 25%, with differences under 50% off and 85% right in sign). Trends between faces are barely tested. No measured case had a halogen, a precursor or a large ligand, or was on Mo or a compound.", "That check is of clean faces. Among spectators only two values were checked, water's binding among O on Ru and CO's barrier to burning among O on Rh (with 0.44 of a layer, against the measured 0.5), and the mean absolute error was 0.18 eV (20% of the mean size) in rev-vdW-DF2, 0.33 (37%) in r²SCAN+rVV10, 0.18 (21%) in optB88-vdW and 0.27 (30%) in RPBE. These are too few for a pass.", "A lower arrangement may exist. A fragment that is no step's reactant has seldom had such a start.", "Of 161 random states and tops on covered faces, a search twice as long from another seed found one lower by over 0.1 eV for 29 (18%), by 1.12 eV at most, and only a higher one for 25. It found one for 1 of the 2 that had none.", "In 14 random cases with no spin in the narrower cells, VASP's r²SCAN+rVV10 gave the saddles' heights over their two ends within 0.008 eV of this program's on average (1.0% of their mean size), and 0.04 eV at worst."], "search": "The learned potential PET-MAD relaxed 56 starts, and then 32 changes to the lowest. The starts brought the free molecule down onto the layer or into a hole in it, or took its poses from the clean face, so a lower form may lie behind a barrier. Some were set aside, as it broke up (21 starts). Another learned potential relaxed the lowest again. DFT relaxed 4 of the proposed structures.", "reaction": "O3(g) → O3*", "its_energy_eV": {"covered": {"rev-vdW-DF2": -2.01, "r²SCAN+rVV10": -2.42, "optB88-vdW": -2.08, "RPBE": -0.93, "range": "1.49 eV, 80% of their mean size (0.41 eV without RPBE)", "signs": "agree"}, "clean": {"rev-vdW-DF2": -3.05, "r²SCAN+rVV10": -3.37, "optB88-vdW": -3.12, "RPBE": -2.37}}, "rise_from_the_clean_face_eV": {"rev-vdW-DF2": 1.04, "r²SCAN+rVV10": 0.96, "optB88-vdW": 1.04, "RPBE": 1.44, "range": "0.48 eV, 43% of their mean size (0.08 eV without RPBE)", "signs": "agree"}, "in_rev-vdW-DF2": {"bonded": "O to 2 Rh (×2)", "bonded_on_the_clean_face": "O to 1 Rh (×2)", "bonds_to_the_slab_Å": {"O1–Rh(s)": [2.02, 2.05], "O3–Rh(s)": [2.03, 2.1]}, "own_bonds_Å": {"O1–O2": 1.44, "O2–O3": 1.47}, "bader_charge_e": -0.89, "bader_charges_e": {"O1": -0.43, "O2": -0.02, "O3": -0.44}, "work_function_eV": {"the_layer_alone": 5.71, "with_it": 6.13}, "wavenumbers_cm-1": "221i 176 191 310 350 398 483 528 710", "to_the_nearest_spectators_Å": ["O1–O(l) 2.61", "O2–O(l) 2.78", "O1–O(l) 3.20"], "structure_Å": "O1 0.00 0.00 0.37; O2 -0.58 1.11 1.09; O3 -1.84 1.55 0.46; Rh(s) 0.38 0.14 -1.64; Rh(s) -1.19 -1.63 0.21; Rh(s) -1.70 1.85 -1.61; Rh(s) -3.17 0.14 -0.15; O(l) 0.12 -2.41 1.38; O(l) 1.92 2.21 0.58; O(l) 3.08 -0.76 0.02"}, "doubts": ["Some of these results are doubtful; see the notes after them."], "notes_on_the_results": {"doubts": ["O3* has an imaginary mode, of 221i cm⁻¹, so a lower structure may lie near.", "In rev-vdW-DF2 2 of 4 starts of O3* didn't stay as they were. The lowest of those became O2* + O*, 0.68 eV below the given state, which may be short-lived.", "On PET-MAD 21 of 56 starts of O3* broke up, so it may split where it reaches the slab, as most of those starts put it in a ready hole in the layer. Its state is only the lowest that stayed whole.", "In rev-vdW-DF2 3 of 5 starts of O3* on the clean face didn't stay as they were. The lowest of those became O2* + O*, 2.14 eV below the given state, which may be short-lived.", "On PET-MAD 97 of 112 starts of O3* on the clean face broke up, so it may split as it lands. Its state is only the lowest that stayed whole."]}, "run_times": ["a search for a fragment's layers with the learned potential PET-MAD (97 atoms): 5,657 s on 16 vCPUs (AMD EPYC).", "anneals by molecular dynamics, and relaxations with a learned potential, and not DFT (80 atoms): 47 s on one shared H100.", "relaxations with a learned potential, and not DFT, 2 runs (80 to 83 atoms): 1 s each on one shared H100.", "rev-vdW-DF2 relaxation of a slab in our DFT code, 10 runs (80 to 83 atoms): 72 to 214 s each on 16 vCPUs (AMD EPYC, Intel Xeon).", "rev-vdW-DF2 single point on a slab in our DFT code, with a search for lower electronic states, 5 runs (80 to 83 atoms): 40 to 840 s each on 16 vCPUs (AMD EPYC, Intel Xeon).", "a search for a fragment's poses with the learned potential PET-MAD (75 atoms): 1,243 s on 16 vCPUs (Intel Xeon).", "a search for a fragment's poses among spectators with the learned potential PET-MAD (83 atoms): 804 s on 16 vCPUs (Intel Xeon).", "r²SCAN+rVV10 single point on a slab in our DFT code, with a search for lower electronic states, 3 runs (80 to 83 atoms): 219 to 533 s each on 16 vCPUs (AMD EPYC, Intel Xeon).", "optB88-vdW single point on a slab in our DFT code, with a search for lower electronic states, 3 runs (80 to 83 atoms): 72 to 507 s each on 16 vCPUs (AMD EPYC, Intel Xeon).", "RPBE single point on a slab in our DFT code, with a search for lower electronic states, 3 runs (80 to 83 atoms): 46 to 276 s each on 16 vCPUs (AMD EPYC).", "rev-vdW-DF2 force constants of an adsorbate by finite differences in our DFT code (83 atoms): 308 s on 16 vCPUs (AMD EPYC).", "rev-vdW-DF2 relaxation with a molecule's height held in our DFT code, with the learned potential PET-MAD choosing the steps, 2 runs (83 atoms): 203 to 212 s each on 16 vCPUs (AMD EPYC, Intel Xeon)."]}